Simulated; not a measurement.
{"formula": "Pb2US4Br", "space_group": "C2/m", "property": "altermagnetism and spin splitting", "method": {"name": "r²SCAN+rVV10", "program": "dft", "known_error": "Its classing of a given order agreed with a second analysis for all 137 antiferromagnets in our tests, so it is as sure as the calculated order and structure."}, "notes": ["The values leave out spin–orbit coupling.", "The remaining notes are on the crystal's structure and ground state.", "A partly filled 5f shell has several states in r²SCAN, and a calculation can end in one that is up to 0.1 eV per atom above the lowest, with another gap and another ranking of the magnetic orders.", "The moments on uranium are the spins alone, without the orbital moment, which opposes the spin and is usually as large or larger. The real moments on uranium, and their order, may be quite different, or they may vanish.", "r²SCAN puts the filled 5f levels of uranium too high and the empty ones too low, so the real gap may be much wider than r²SCAN's.", "With spin–orbit coupling a gap in r²SCAN+rVV10 is usually too narrow, so it needn't be nearer the real one than the gap without.", "r²SCAN+rVV10 can choose the wrong magnetic order, or give one to a crystal that really has none."], "caution": "The crystal's structure or ground state is in some doubt; see the notes after the results.", "values": {"is_altermagnet": false, "largest_spin_moment_within_a_sphere_μB": 1.2}, "structure": {"cell": {"a": 12.94, "b": 4.077, "c": 8.981, "beta": 117.4}, "sites": [["Pb", "4i", 0.2014, 0, 0.6954], ["U", "2a", 0, 0, 0], ["S", "4i", 0.1511, 0, 0.3125], ["S", "4i", 0.3857, 0, 0.047], ["Br", "2d", 0, 0.5, 0.5]], "relaxed_in": "r²SCAN+rVV10", "starting_structure": "a calculated one from the Alexandria database"}, "ground_state": {"method": "r²SCAN+rVV10", "program": "dft", "energy_above_hull_meV_per_atom": 15, "magnetic_order": "antiferromagnetic"}, "notes_on_the_results": {"notes": ["In the calculated order, spins are opposed in all of the U–U pairs at 4.08 Å. The real crystal's pattern can be another.", "It isn't an altermagnet, since a translation takes one spin's atoms to the other's, which makes the two spins' bands the same at every k-point. None of the orders that were searched is one.", "The remaining notes are on the crystal's structure and ground state.", "The crystal's strongest bonds, judged by their lengths, formed layers before its relaxation, and now form a three-dimensional network."]}}